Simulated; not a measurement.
{"formula": "RbLiHfSe3", "space_group": "Cmcm", "property": "electric field gradients and quadrupole couplings", "method": {"name": "r²SCAN+rVV10", "program": "dft", "known_error": "In our tests on 74 crystals, 83 quadrupole couplings of various elements lay typically 10% from the measured ones, and within 25% four times in five, though small ones can be far off."}, "notes": ["The gradients are for atoms at rest. Vzz is the tensor's principal value of largest size. A coupling is the size of eQVzz/h, for the isotope's tabulated quadrupole moment Q (Stone, IAEA, INDC(NDS)-0833, 2021). A site's number counts its element's sites in the structure's order.", "Spin–orbit coupling is left out, which can move the gradients at and beside Hf. In our tests it moved some heavy elements' by next to nothing, and Bi's in Bi₂Se₃ by over half.", "The remaining notes are on the crystal's structure and ground state.", "The gap in r²SCAN+rVV10 is typically 20 to 30% too narrow, by our tests.", "With spin–orbit coupling a gap in r²SCAN+rVV10 is usually too narrow, so it needn't be nearer the real one than the gap without."], "caution": "Some of these results are doubtful; see the notes after them.", "structure": {"cell": {"a": 3.925, "b": 14.808, "c": 10.356}, "sites": [["Rb", "4c", 0, 0.2588, 0.25], ["Li", "4c", 0, 0.5425, 0.25], ["Hf", "4a", 0, 0, 0], ["Se", "4c", 0, 0.9463, 0.25], ["Se", "8f", 0, 0.3788, 0.543]], "relaxed_in": "r²SCAN+rVV10", "starting_structure": "a calculated one, made by putting other elements into a structure from the Materials Project or the Crystallography Open Database and relaxing it with the learned potential PET-OMat"}, "values": {"sites": {"Rb": {"Vzz_1e21_V_per_m2": 3.54, "asymmetry": 0.18, "isotope": "87Rb", "quadrupole_coupling_size_MHz": 11.4, "highest_NQR_line_MHz": 5.74}, "Li": {"Vzz_1e21_V_per_m2": -0.021, "asymmetry": 0.47, "Vzz_axis": "along c", "isotope": "7Li", "quadrupole_coupling_size_MHz": 0.02, "highest_NQR_line_MHz": 0.01}, "Hf": {"Vzz_1e21_V_per_m2": 7.04, "asymmetry": 0.1, "isotope": "177Hf", "quadrupole_coupling_size_MHz": 574, "highest_NQR_line_MHz": 123}, "Se1": {"Vzz_1e21_V_per_m2": 9.61, "asymmetry": 0.49}, "Se2": {"Vzz_1e21_V_per_m2": 4.47, "asymmetry": 0.91}}}, "ground_state": {"method": "r²SCAN+rVV10", "program": "dft", "energy_above_hull_meV_per_atom": 0, "magnetic_order": "none"}, "notes_on_the_results": {"notes": ["Where the asymmetry is near 1, Vzz's sign and axis say little."]}, "run_times": {"this_property": ["r²SCAN+rVV10 single point with electric field gradients (12 atoms, 144 k-points): 16 s on 4 vCPUs (AMD EPYC)."]}}